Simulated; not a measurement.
{"formula": "La3MgIr2", "space_group": "Ibam", "property": "plasma frequency and Fermi velocity", "method": {"name": "r²SCAN", "program": "The DFT code and BoltzTraP2 26.3.1", "known_error": "In our tests on 28 metals, its plasma frequencies missed the measured ones by 13% in the median and were mostly too high, most of all in the magnets Fe and FeSn, at 1.7 and 2.6 times the measured."}, "notes": ["BoltzTraP2 interpolated the bands from 308 irreducible k-points. The sums over the Fermi surface are at 300 K, without spin–orbit coupling. The plasma frequency is Drude's, unscreened. All electrons are taken to have one mean free path λ, which isn't calculated. Correlations that make electrons heavier are left out."], "structure": {"cell": {"a": 6.814, "b": 13.581, "c": 7.312}, "sites": [["La", "4a", 0, 0, 0.25], ["La", "8g", 0, 0.2771, 0.25], ["Mg", "4d", 0.5, 0, 0], ["Ir", "8j", 0.2176, 0.136, 0]], "relaxed_in": "r²SCAN", "starting_structure": "a calculated one from the Alexandria database"}, "values": {"plasma_frequency_eV": 2.52, "rms_fermi_velocity_1e5_m_per_s": 3.41, "resistivity_times_mean_free_path_1e-16_ohm_m2": 29.6, "lowest_plasma_frequency_eV": 2.06, "highest_plasma_frequency_eV": 3.07, "resistivity_times_mean_free_path_along_best_axis_1e-16_ohm_m2": 22.7, "resistivity_times_mean_free_path_along_worst_axis_1e-16_ohm_m2": 38.6}, "ground_state": {"method": "r²SCAN", "program": "dft", "energy_above_hull_meV_per_atom": 7, "magnetic_order": "none"}, "notes_on_the_results": {"notes": ["The plasma frequency is 3.07 eV along c, 2.32 along b and 2.06 along a, with a root mean square of 2.52. On their own k-mesh, these sums have 0.59 states per eV and atom at the Fermi level.", "The resistivity times λ is 22.7 × 10⁻¹⁶ Ω m² along c, 31.8 along b and 38.6 along a, with a harmonic mean of 29.6."]}, "run_times": {"this_property": ["r²SCAN single point with band energies, 5 runs (12 atoms, 128 k-points): from 11 s (bands at 48 k-points) to 46 s (bands at 320 k-points) on 16 vCPUs (AMD EPYC), summing to 2.5 min.", "BoltzTraP2, band interpolation and Boltzmann transport, 3 runs (12 atoms): from 3 s (6 bands, 48 irreducible k-points) to 4 s (7 bands, 308 irreducible k-points) on 4 vCPUs (AMD EPYC), summing to 10 s.", "Together these used 41 vCPU-minutes."]}}